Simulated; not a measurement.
{"formula": "Ca2VO3(AsO4)", "space_group": "Cm", "property": "Pockels effect", "method": {"name": "r²SCAN perturbation theory for χ⁽²⁾, the Raman tensors, the Born charges and the vibrations at Γ, in a clamped cell at 0 K and at low optical frequency", "program": "The DFT code, with our own scripts for combining those by Veithen, Gonze and Ghosez's formula", "known_error": "In our tests on ten bulk crystals with gaps over 1.5 eV in r²SCAN, a main entry was typically 16% from the measured one and 0.6 to 1.3 times it, but three or four times off against films of AlN and GaN, and other entries were rougher."}, "notes": ["r is in Voigt's notation, with x along a, y along b and z normal to both. Symmetry gives the entries that aren't listed, and all change sign in the inverted crystal.", "Each largest value is over all polarisations of the light and directions of the field. The field's sense, which isn't given, is the one that makes r positive, and its parts' signs follow that.", "A field E changes the refractive index n by −n³rE/2.", "The electrons' and the ions' parts are given for the six largest entries only.", "The remaining notes are on the crystal's structure and ground state.", "In our tests on thirteen oxides of pentavalent V, the gap in r²SCAN was from 13% narrower than the measured one to 30% wider, and more often wider."], "values": {"largest_r_pm_per_V": 4.75, "largest_n3r_pm_per_V": 27.9, "largest_n3r_over_the_permittivity_along_the_field_pm_per_V": 2.96, "of_the_largest_r": {"light_polarised": "at θ = 76° from z and φ = 180° from x", "field": "at θ = 69° from z and φ = 180° from x", "electrons_part_pm_per_V": 3.2, "ions_part_pm_per_V": 1.55, "clamped_permittivity_along_the_field": 9.43, "vibrations_that_give_most": [{"frequency_cm-1": 204, "part_pm_per_V": 0.74, "kinetic_energy": "70% on Ca, 13% on O and 12% on As"}, {"frequency_cm-1": 311, "part_pm_per_V": 0.61, "kinetic_energy": "78% on O and 11% on As"}, {"frequency_cm-1": 317, "part_pm_per_V": -0.58, "kinetic_energy": "72% on O and 17% on V"}]}, "r_pm_per_V": {"r11": -4.1, "r13": 1.72, "r51": 1.19, "r62": 0.66, "r42": 0.52, "r23": 0.43, "r53": -0.24, "r33": -0.2, "r31": -0.17, "r21": 0.11}, "electrons_parts_pm_per_V": {"r11": -2.81, "r13": 0.9, "r51": 0.95, "r62": 0.04, "r42": -0.2, "r23": -0.2}, "ions_parts_pm_per_V": {"r11": -1.28, "r13": 0.82, "r51": 0.24, "r62": 0.62, "r42": 0.72, "r23": 0.63}, "refractive_indices_for_light_polarised": {"along b": 1.756, "at θ = 4° from z and φ = 180° from x": 1.768, "at θ = 86° from z and φ = 0° from x": 1.808}}, "structure": {"cell": {"a": 7.16, "b": 9.282, "c": 4.926, "beta": 101.98}, "sites": [["Ca", "4b", 0, 0.1941, 0], ["V", "2a", 0.281, 0, 0.5876], ["As", "2a", 0.731, 0, 0.408], ["O", "2a", 0.1169, 0, 0.2874], ["O", "2a", 0.5083, 0, 0.4936], ["O", "2a", 0.8846, 0, 0.713], ["O", "4b", 0.2392, 0.3496, 0.2229], ["O", "4b", 0.2633, 0.1491, 0.777]], "relaxed_in": "r²SCAN", "starting_structure": "a calculated one from the Open Quantum Materials Database"}, "ground_state": {"method": "r²SCAN", "program": "dft", "energy_above_hull_meV_per_atom": 0, "magnetic_order": "none"}, "notes_on_the_results": {"notes": ["The electrons' response keeps r²SCAN's own gap, which is about 4.0 eV on its k-mesh, though a mesh can miss the band edges. The cell is clamped, as above its acoustic resonances, so the part that a piezoelectric strain adds is left out.", "The product n³r is largest for about the same light and field as r.", "The ratio of n³r to the clamped permittivity along the field is largest for about the same light and field as r."]}, "run_times": {"this_property": ["r²SCAN DFPT Raman tensors and χ⁽²⁾ with their ground state (11 atoms, 36 k-points, further k-points of its own for the field's response): 51 s on 16 vCPUs (AMD EPYC).", "r²SCAN DFPT Γ-point phonons, permittivity and Born charges with their ground state (11 atoms, 60 k-points, further k-points of its own for the field's response): 29 s on 16 vCPUs (AMD EPYC).", "Together these used 21 vCPU-minutes."]}}